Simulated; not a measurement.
{"material": "amorphous Mg₀.₈Ti₀.₂O₁.₀₃N₀.₁₁ on InP", "family": "amorphous insulators on silicon, germanium and other cubic channels", "design": {"channel": "InP", "host": "Mg", "guest": "Ti", "share": 0.2, "nitrogen": 0.1}, "what": "one cell of amorphous Mg₀.₈Ti₀.₂O₁.₀₃N₀.₁₁", "formula": "Mg44Ti11N6O57", "method": "Quenched from the melt with the learned potential PET-MAD, which also gave the vibrations, and relaxed with its cell in r²SCAN (our DFT code). The gap with vibrations is from one snapshot, so its difference from the gap at rest is noisy. A gap is at Γ. It passes over one filled level for every 20 anions, and up to as many empty ones that are spread over fewer than ten atoms. The optical permittivity is from r²SCAN in VASP.", "check_against_measurements": {"summary": "This method failed its check, against internal photoemission from one group on 12 channels and photoemission from seven groups on silicon. Between channels, a change in the insulator's conduction edge over the channel's valence edge was 0.68 eV off (root mean square), where 0.5 was allowed and predicting no change gives 0.70. A change of insulator was 0.69 eV off for electrons, against 0.64, and 0.87 for holes, against 0.92. Without silica, both were about twice as far off as predicting no change. Against internal photoemission, the conduction edges of insulators other than silica lay 0.5 eV too low on silicon, on average, and 0.5 eV too high on germanium. Barriers for holes were 0.7 eV too high on average, and Al₂O₃'s and HfO₂'s on silicon 0.9 to 2.3 eV too high. Nine of the alloy channels weren't compared, SiGe among them. The channel's gap, which the barrier for electrons subtracts, is unchecked, as are the density, the permittivity and the bonds.", "properties": {}}, "caveats": ["By our own rule, a cell is partly crystallised if its cations' strongest Bragg peak is over half a perfect crystal's. Glassy ones have 0.15 to 0.4 of it, and some lie between.", "The hybrid's gaps of these glasses can miss those of real films by about 2 eV either way. Silica's is 9.9 eV against a measured 8.9 (Afanas'ev and Stesmans, 2000)."], "quench_ps": 14.7, "partly_crystallised": false, "density_g_cm3": 3.016, "optical_permittivity_zz": 3.332, "gap_ev": {"r2scan": 3.398, "hse06": 4.415, "dielectric_dependent_pbe0": 5.598, "dielectric_dependent_pbe0_with_vibrations": 5.465}, "cations": {"Mg": {"anions_around": 4.5, "median_bond_angstrom": 2.016}, "Ti": {"anions_around": 4.727, "median_bond_angstrom": 1.9}}, "largest_force_left_ev_angstrom": 0.027, "structure_from_learned_potential": {"lattice_angstrom": [[11.277, 0.0, 0.0], [0.0, 11.277, 0.0], [0.0, 0.0, 11.277]], "sites_fractional": [["Ti", 0.8379, 0.8339, 0.4822], ["Mg", 0.6527, 0.9265, 0.0407], ["Mg", 0.9792, 0.8429, 0.1504], ["Mg", 0.9213, 0.7339, 0.7467], ["Mg", 0.285, 0.0298, 0.7432], ["O", 0.8564, 0.6915, 0.5834], ["O", 0.8369, 0.3681, 0.9254], ["O", 0.6295, 0.2424, 0.5442], ["Ti", 0.8953, 0.935, 0.929], ["Mg", 0.3385, 0.3937, 0.5678], ["O", 0.5578, 0.9347, 0.6806], ["Mg", 0.5909, 0.4307, 0.5455], ["O", 0.1177, 0.0597, 0.7426], ["N", 0.8274, 0.9847, 0.5514], ["Mg", 0.5499, 0.0549, 0.8163], ["Mg", 0.75, 0.9737, 0.7194], ["O", 0.9467, 0.2193, 0.1834], ["Mg", 0.1861, 0.4897, 0.387], ["O", 0.2335, 0.5812, 0.2456], ["Mg", 0.4387, 0.2971, 0.8069], ["O", 0.2691, 0.0867, 0.3351], ["O", 0.5572, 0.0615, 0.4388], ["O", 0.3602, 0.391, 0.1543], ["Ti", 0.559, 0.2335, 0.3718], ["O", 0.5183, 0.0227, 0.9781], ["O", 0.393, 0.2489, 0.468], ["Mg", 0.167, 0.7927, 0.8947], ["O", 0.8018, 0.5515, 0.3931], ["Mg", 0.8538, 0.5992, 0.2301], ["N", 0.9188, 0.8456, 0.3392], ["O", 0.788, 0.6404, 0.8134], ["Ti", 0.2396, 0.0223, 0.1878], ["Mg", 0.4743, 0.1325, 0.5818], ["O", 0.5053, 0.2847, 0.9695], ["O", 0.6865, 0.8182, 0.4204], ["O", 0.23, 0.7037, 0.0384], ["O", 0.475, 0.1808, 0.2399], ["O", 0.5743, 0.6111, 0.5228], ["Mg", 0.1446, 0.4106, 0.7411], ["Mg", 0.709, 0.3895, 0.0492], ["O", 0.9165, 0.908, 0.7623], ["Ti", 0.1758, 0.6561, 0.6229], ["Mg", 0.0628, 0.7336, 0.3694], ["Mg", 0.94, 0.3648, 0.076], ["Mg", 0.6548, 0.7309, 0.8834], ["Ti", 0.2696, 0.8786, 0.4848], ["Mg", 0.4147, 0.8852, 0.9936], ["Mg", 0.3278, 0.7462, 0.226], ["Mg", 0.0436, 0.98, 0.3717], ["O", 0.576, 0.3973, 0.3583], ["O", 0.3633, 0.9117, 0.1607], ["Ti", 0.0307, 0.1709, 0.814], ["O", 0.9231, 0.2154, 0.6991], ["Mg", 0.4342, 0.8107, 0.7267], ["O", 0.2566, 0.5269, 0.6836], ["O", 0.9286, 0.3654, 0.4417], ["Mg", 0.7784, 0.3812, 0.332], ["Mg", 0.7281, 0.1035, 0.4689], ["O", 0.4768, 0.6521, 0.275], ["O", 0.7307, 0.898, 0.8855], ["O", 0.2166, 0.8104, 0.344], ["O", 0.8195, 0.4416, 0.172], ["Mg", 0.5768, 0.6638, 0.1323], ["Mg", 0.5489, 0.1526, 0.0823], ["O", 0.698, 0.1393, 0.7797], ["Mg", 0.0015, 0.989, 0.6287], ["Mg", 0.4156, 0.5449, 0.7605], ["N", 0.3079, 0.7571, 0.5946], ["O", 0.0954, 0.4481, 0.066], ["O", 0.1285, 0.2916, 0.8661], ["O", 0.4287, 0.8593, 0.4171], ["Ti", 0.1403, 0.5972, 0.1197], ["O", 0.5791, 0.5099, 0.049], ["Mg", 0.4853, 0.9856, 0.2908], ["O", 0.4171, 0.1423, 0.7475], ["Mg", 0.7484, 0.2658, 0.67], ["Mg", 0.679, 0.626, 0.6635], ["N", 0.091, 0.9769, 0.191], ["Ti", 0.2308, 0.1775, 0.4801], ["Ti", 0.4483, 0.421, 0.0233], ["O", 0.0114, 0.8314, 0.9718], ["O", 0.4729, 0.4039, 0.6778], ["Mg", 0.7892, 0.1967, 0.9156], ["O", 0.5525, 0.7805, 0.0145], ["Mg", 0.7507, 0.8636, 0.2534], ["Mg", 0.6528, 0.6509, 0.3719], ["O", 0.8346, 0.9383, 0.0979], ["Mg", 0.0404, 0.1136, 0.0893], ["N", 0.7579, 0.4527, 0.6309], ["Mg", 0.3082, 0.2491, 0.2476], ["O", 0.2967, 0.0411, 0.5607], ["O", 0.0989, 0.8904, 0.5196], ["O", 0.6393, 0.9914, 0.2048], ["O", 0.3452, 0.4372, 0.8979], ["Mg", 0.4269, 0.4876, 0.2954], ["O", 0.1848, 0.3167, 0.3522], ["O", 0.7208, 0.7001, 0.2088], ["Mg", 0.4213, 0.6702, 0.4643], ["O", 0.5323, 0.673, 0.7696], ["O", 0.1905, 0.2957, 0.6], ["O", 0.7233, 0.2079, 0.3289], ["O", 0.096, 0.711, 0.7519], ["Mg", 0.7841, 0.1186, 0.1839], ["O", 0.708, 0.2129, 0.0651], ["O", 0.993, 0.4623, 0.6719], ["Mg", 0.8531, 0.4773, 0.7925], ["O", 0.0932, 0.6054, 0.4843], ["O", 0.3462, 0.5107, 0.4456], ["Mg", 0.0128, 0.2903, 0.572], ["O", 0.2185, 0.1731, 0.1038], ["Ti", 0.8803, 0.513, 0.5396], ["O", 0.3183, 0.8831, 0.8437], ["Mg", 0.0217, 0.2618, 0.3312], ["O", 0.0118, 0.6685, 0.1948], ["Mg", 0.5681, 0.9018, 0.5105], ["Mg", 0.2126, 0.3311, 0.0122], ["O", 0.0621, 0.1403, 0.4612], ["N", 0.9455, 0.0995, 0.9364]]}, "structure_after_r2scan": {"lattice_angstrom": [[11.184, -0.095, 0.053], [-0.095, 11.173, 0.092], [0.053, 0.092, 11.424]], "sites_fractional": [["Ti", 0.8404, 0.8334, 0.4788], ["Mg", 0.6503, 0.9242, 0.0408], ["Mg", 0.9791, 0.8426, 0.1407], ["Mg", 0.9185, 0.7398, 0.7424], ["Mg", 0.2848, 0.0302, 0.7445], ["O", 0.8552, 0.6922, 0.5835], ["O", 0.8404, 0.3705, 0.9253], ["O", 0.6321, 0.2383, 0.5457], ["Ti", 0.8924, 0.9348, 0.9247], ["Mg", 0.341, 0.3926, 0.572], ["O", 0.5536, 0.9385, 0.6751], ["Mg", 0.5946, 0.4268, 0.5481], ["O", 0.1184, 0.0595, 0.7458], ["N", 0.824, 0.982, 0.5489], ["Mg", 0.5479, 0.0509, 0.8194], ["Mg", 0.7469, 0.974, 0.7171], ["O", 0.9479, 0.2162, 0.1845], ["Mg", 0.1877, 0.4902, 0.3871], ["O", 0.2215, 0.6088, 0.2575], ["Mg", 0.4443, 0.2961, 0.813], ["O", 0.2615, 0.09, 0.3328], ["O", 0.5551, 0.0594, 0.4373], ["O", 0.3657, 0.4043, 0.1634], ["Ti", 0.5562, 0.231, 0.3727], ["O", 0.5145, 0.021, 0.9804], ["O", 0.3968, 0.2495, 0.4696], ["Mg", 0.163, 0.7893, 0.8852], ["O", 0.8055, 0.5528, 0.3912], ["Mg", 0.851, 0.5983, 0.2246], ["N", 0.9255, 0.8429, 0.3381], ["O", 0.7868, 0.6407, 0.8122], ["Ti", 0.2426, 0.0261, 0.1844], ["Mg", 0.4771, 0.1275, 0.5859], ["O", 0.5047, 0.2878, 0.9765], ["O", 0.6883, 0.8187, 0.4175], ["O", 0.2241, 0.6902, 0.0166], ["O", 0.473, 0.1816, 0.2409], ["O", 0.5781, 0.6095, 0.5255], ["Mg", 0.143, 0.4077, 0.7364], ["Mg", 0.7103, 0.3909, 0.0476], ["O", 0.9128, 0.9143, 0.7597], ["Ti", 0.1703, 0.6522, 0.6221], ["Mg", 0.0684, 0.7185, 0.3482], ["Mg", 0.9406, 0.3645, 0.0785], ["Mg", 0.6515, 0.7266, 0.8853], ["Ti", 0.2621, 0.8825, 0.4968], ["Mg", 0.4095, 0.8787, 0.9968], ["Mg", 0.3394, 0.7625, 0.266], ["Mg", 0.0631, 0.9664, 0.3676], ["O", 0.5821, 0.3972, 0.3632], ["O", 0.3647, 0.9117, 0.1648], ["Ti", 0.0296, 0.1699, 0.8122], ["O", 0.9248, 0.2074, 0.6925], ["Mg", 0.4323, 0.8104, 0.7286], ["O", 0.2573, 0.5257, 0.6829], ["O", 0.9283, 0.3633, 0.4398], ["Mg", 0.7779, 0.3813, 0.3327], ["Mg", 0.7283, 0.1041, 0.4679], ["O", 0.4825, 0.6508, 0.2822], ["O", 0.7249, 0.8977, 0.8832], ["O", 0.2019, 0.8349, 0.3508], ["O", 0.8183, 0.4393, 0.1719], ["Mg", 0.5746, 0.6638, 0.1354], ["Mg", 0.547, 0.1506, 0.0837], ["O", 0.6966, 0.1402, 0.7823], ["Mg", 0.9969, 0.0047, 0.6235], ["Mg", 0.4124, 0.5434, 0.7645], ["N", 0.3064, 0.7539, 0.5977], ["O", 0.0999, 0.4447, 0.0764], ["O", 0.1249, 0.2942, 0.8643], ["O", 0.4244, 0.8499, 0.4116], ["Ti", 0.1436, 0.5988, 0.1189], ["O", 0.5839, 0.5144, 0.0448], ["Mg", 0.487, 0.9863, 0.2905], ["O", 0.4182, 0.143, 0.7505], ["Mg", 0.7507, 0.2629, 0.6687], ["Mg", 0.6794, 0.6251, 0.6652], ["N", 0.0953, 0.9754, 0.1797], ["Ti", 0.2317, 0.179, 0.4774], ["Ti", 0.4496, 0.4257, 0.0276], ["O", 0.0103, 0.8331, 0.9638], ["O", 0.4748, 0.4046, 0.6819], ["Mg", 0.7867, 0.198, 0.9165], ["O", 0.5487, 0.7767, 0.0149], ["Mg", 0.7545, 0.8641, 0.2513], ["Mg", 0.6537, 0.6506, 0.3719], ["O", 0.8332, 0.9325, 0.0925], ["Mg", 0.0408, 0.1157, 0.0861], ["N", 0.7601, 0.4515, 0.6312], ["Mg", 0.3058, 0.2548, 0.2427], ["O", 0.3016, 0.041, 0.5619], ["O", 0.1012, 0.8947, 0.5366], ["O", 0.6402, 0.9913, 0.2033], ["O", 0.3459, 0.4372, 0.903], ["Mg", 0.4374, 0.4851, 0.3047], ["O", 0.1852, 0.3164, 0.3532], ["O", 0.7206, 0.701, 0.2079], ["Mg", 0.4235, 0.6652, 0.4766], ["O", 0.531, 0.673, 0.7691], ["O", 0.191, 0.2931, 0.5989], ["O", 0.7227, 0.2076, 0.3287], ["O", 0.0903, 0.705, 0.7493], ["Mg", 0.7822, 0.1225, 0.1858], ["O", 0.7081, 0.2131, 0.0651], ["O", 0.9951, 0.4608, 0.6664], ["Mg", 0.856, 0.479, 0.7902], ["O", 0.0909, 0.6046, 0.4819], ["O", 0.3465, 0.5086, 0.4471], ["Mg", 0.0139, 0.2915, 0.5688], ["O", 0.2236, 0.1793, 0.0996], ["Ti", 0.8811, 0.514, 0.5373], ["O", 0.3181, 0.8826, 0.8435], ["Mg", 0.0201, 0.2563, 0.3326], ["O", 0.0071, 0.6691, 0.1802], ["Mg", 0.5654, 0.8975, 0.5066], ["Mg", 0.2115, 0.3357, 0.0037], ["O", 0.0623, 0.1355, 0.4646], ["N", 0.9432, 0.1014, 0.9364]]}, "run_times": ["r²SCAN and HSE06 on the channel's crystal in our DFT code (8 atoms): 28 s on 16 vCPUs (AMD EPYC).", "melt, quench and vibrations of the glass with PET-MAD, 6 runs (118 atoms): 1,181 to 2,520 s each on 4 vCPUs (AMD EPYC, Intel Xeon).", "r²SCAN relaxation of the glass in our DFT code, 6 runs (118 atoms): 210 to 645 s each on 16 vCPUs (AMD EPYC, Intel Xeon).", "levels of the glass in our DFT code, once with HSE06 and twice with dielectric-dependent PBE0, 6 runs (118 atoms): 359 to 879 s each on 16 vCPUs (AMD EPYC, Intel Xeon).", "melt and quench of the insulator on the channel with PET-MAD, 10 runs (271 atoms): 895 to 1,420 s each on 16 vCPUs (AMD EPYC, Intel Xeon).", "r²SCAN relaxation of the stack in our DFT code, 10 runs (271 atoms): 214 to 830 s each on 16 vCPUs (AMD EPYC, Intel Xeon)."]}